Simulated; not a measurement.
{"formula": "Zn3SnSb3", "space_group": "R-3", "property": "band gap", "method": {"name": "HSE06, without phonons or spin–orbit coupling, but for the values that name the coupling", "program": "dft", "known_error": "In our tests HSE06 closed several narrow gaps, of up to 0.3 eV, and an optical one of 0.75 eV. A zero can also be false where the real crystal has a lower symmetry."}, "values": {"band_gap_eV": 0.0, "band_gap_with_spin_orbit_eV": 0.0}, "structure": {"cell": {"a": 7.431, "c": 22.341}, "sites": [["Zn", "18f", 0.0058, 0.3243, 0.4632], ["Sn", "6c", 0, 0, 0.3367], ["Sb", "18f", 0.004, 0.3441, 0.5855]], "relaxed_in": "r²SCAN+rVV10", "starting_structure": "a calculated one from the Alexandria database"}, "ground_state": {"method": "r²SCAN+rVV10", "program": "dft", "energy_above_hull_meV_per_atom": 98, "band_gap_eV": 0.0, "band_gap_with_spin_orbit_eV": 0.0, "magnetic_order": "none"}, "notes_on_the_results": {"notes": ["When HSE06 is made self-consistent with spin–orbit coupling, there is still no gap."]}, "run_times": {"this_property": ["HSE06 single point with band energies (14 atoms, 50 k-points, bands at 5 k-points): 90 s on 16 vCPUs (Intel Xeon).", "r²SCAN+SOC single point with band energies (14 atoms, 98 k-points, with a search for the band edges over many further k-points): 72 s on 16 vCPUs (Intel Xeon).", "HSE06+SOC single point with band energies (14 atoms, 50 k-points, bands at 4 k-points): 13 min on 16 vCPUs (Intel Xeon).", "r²SCAN single point (14 atoms, 25 k-points): 9 s on 4 vCPUs (Intel Xeon).", "r²SCAN single point (14 atoms, 320 k-points): 8 s on 16 vCPUs (AMD EPYC).", "r²SCAN single point with band energies (14 atoms, 162 k-points, bands at 138 k-points): 15 s on 16 vCPUs (AMD EPYC).", "Together these used 4.4 vCPU-hours."]}}